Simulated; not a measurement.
{"property": "hyperfine couplings of a paramagnetic defect, as ESR and ENDOR would see them", "host": "monoclinic HfO₂", "formula": "HfO2", "defect": "Zr on a site of Hf next to an interstitial N", "symbol": "Zr_Hf–N_i", "charge": 0, "spin_S": "1/2", "method": "Every coupling is calculated by DFT, and not measured, in the plane-wave PAW program VASP 6.6.1 (a patched build), with the tensors as in Szász, Hornos, Marsman and Gali (Phys. Rev. B 88, 075202). Each is under its method's name: the screened hybrid HSE06; DD-PBE0, an unscreened hybrid with a share of 1/ε∞ = 0.22 of exact exchange (with ε∞ from r²SCAN in our DFT code); the meta-GGA r²SCAN; or the GGA PBEsol. With less exact exchange a trapped carrier tends to spread further. The cell has 144 sites, on r²SCAN's lattice from our DFT code, with the Γ point alone, a cutoff of 400 eV and the PAW files Hf_sv, N, O and Zr_sv_GW. The starting structure and the spin came from an earlier search over sites, shapes and spins, in r²SCAN and HSE06 in our DFT code. HSE06 relaxed it at that spin, aiming at forces under 0.05 eV/Å. Each method was then made self-consistent at that one structure and spin, from HSE06's orbitals. The contact term includes VASP's perturbative term for the core's polarisation at N and O, which VASP finds with a GGA's potential in every method. It leaves out the frozen core's polarisation at Hf and Zr. No quadrupole coupling is given for Hf, as the field gradient there depends too much on the PAW file or on spin–orbit coupling. The calculation is scalar-relativistic, with no spin–orbit coupling, and so has no g shift and no orbital term. It has no vibrations either. Nuclear spins, moments and abundances are from EasySpin's table, after Stone (IAEA INDC(NDS)-0658 and 0650).", "lab_check": "For nuclei other than transition-metal guests' own, the method passed its check against 73 measured couplings of 45 centres: HSE06's median error in a coupling's size was 7%, with 65 within 30%. DD-PBE0's was 7%, r²SCAN's 10% and PBEsol's 19%. HSE06's median error in 16 measured quadrupole couplings' sizes was 8%, and 58 of 71 centres had the point group of their source's model. Signs weren't checked, and many of the measured values were read from abstracts or from others' tables. Another 8 measured centres have no finished calculation.", "known_error": "In tests in HSE06 on a few centres, the largest coupling of the atom with the most spin changed by up to 7% in a cell twice as large (5 centres, in SiC, AlN, Si₃N₄ and HfO₂), by up to 3% with a higher cutoff and finer grids (9 centres), and by under 1% when relaxed further (10). In the first two of those tests, weaker couplings changed by up to 11% and 6%. All of those were at the Γ point. For five more centres in smaller cells of InGaZnO₄, In₂O₃ and ZnO, three of them at a mean-value point, the higher cutoff and finer grids changed none by over 4%. In narrower gaps the spin reaches further, and the errors are larger: for Se⁺ in Si, in PBEsol, 512 sites on a mesh changed the nearest Si's coupling by about 20%, and a weaker one by over a factor of two. Each PAW file was tested on a few small radicals or free ions, against all-electron X2C in PySCF in the same functional, with the coupling's operator by our own code. Each isotope below has VASP's error in a for the worst test with s-like spin, and for the worst with pure p or d spin, whose a comes from polarisation alone, where there was such a test. Those errors are percentages of the all-electron HSE06 value, and a positive one lies on the side away from zero. With p or d spin, much of r²SCAN's and PBEsol's difference from HSE06 in a is this error in the core's treatment, so b and the atoms' spins compare the functionals more fairly. The field gradients weren't tested in that way. Quadrupole couplings of B, Zn, Ga, Ge and In may be somewhat off. Searching 61 defects again, with three times the random moves, found a lower state at 7 of their 183 stable charges (4%).", "definitions": "Couplings are for H = S·A·I, with the state's whole spin S, and include the sign of the isotope's magnetic moment. The isotropic part a is the contact term. The axial part b is half of the dipolar principal value of largest size, so an axial tensor has a + 2b along its axis and a − b across it. At g = 2, 28.0 MHz splits a line by 1 mT. Vzz is the electric field gradient's principal value of largest size, and η is |Vxx − Vyy|/|Vzz|. In the methods other than HSE06, b and Vzz are from the principal values whose axes lie nearest to HSE06's. An atom's spin is the net spin, in electrons, of all the space that is nearer to it than to any other atom, so a vacancy's is shared among its neighbours. The parts by angular momentum are those within its PAW sphere, which misses much of a diffuse orbital and can take in some of a neighbour's. Places are in Å from the defect's middle. They and the axes are in the Cartesian frame of the primitive cell below. A small v is a vacancy.", "notes": ["In the search this charge was never the lowest, at any Fermi level in the gap, so it would be seen only out of equilibrium, as after light or irradiation.", "A small a of Zr is rough, and wasn't used in finding the point group. The couplings were calculated with VASP's fine grid doubled. "], "structure_in_HSE06": {"in_words": "One Zr lies on a 7-fold site of Hf, with 7 O at 2.05 to 2.32 Å and 1 N at 2.73 Å. One N lies 0.84 Å from a 3-fold site of O, with 1 O at 1.38 Å, 2 Hf at 2.18 to 2.21 Å and 1 Zr at 2.73 Å. Those two atoms are 2.73 Å apart.", "atoms_as_element_x_y_z_spin": ["Zr -0.24 0.13 -1.34 0.00", "N 0.24 -0.13 1.34 0.70", "O 0.80 -0.99 0.41 0.19", "O 0.99 -1.34 -2.05 0.01", "O 1.47 1.18 -0.92 0.00", "O -0.88 1.59 -2.68 0.00", "O -1.74 -0.99 -0.26 0.00", "Hf 2.27 0.58 0.95 0.00", "O -1.36 -0.92 -2.91 0.00", "Hf -0.72 -2.12 1.46 -0.01", "O -1.29 1.69 -0.06 0.03", "O 0.01 -1.54 3.40 0.05", "O 1.20 2.26 1.59 0.00", "O -2.29 -0.95 2.38 0.00", "O -1.72 1.58 2.56 0.00", "O 2.88 -0.93 2.34 0.00", "Hf -1.07 0.10 3.97 0.00"]}, "spin_on_all_atoms_by_element": {"HSE06": {"Hf": -0.01, "N": 0.7, "O": 0.31, "Zr": 0.0}, "DD-PBE0": {"Hf": -0.01, "N": 0.69, "O": 0.32, "Zr": 0.0}, "r²SCAN": {"Hf": -0.01, "N": 0.68, "O": 0.33, "Zr": 0.01}, "PBEsol": {"Hf": 0.0, "N": 0.62, "O": 0.37, "Zr": 0.01}}, "isotopes": {"¹⁴N": {"I": "1", "γ/2π_MHz/T": 3.078, "Q_barn": 0.02044, "natural_abundance_percent": 99.632, "tests_on_radicals": {"with s-like spin": {"all_electron_a_in_HSE06_MHz": 127, "VASP's_error_percent": {"HSE06": 2, "r²SCAN": 13, "PBEsol": 5}}, "with pure p spin": {"all_electron_a_in_HSE06_MHz": 26.2, "VASP's_error_percent": {"HSE06": 6, "r²SCAN": 67, "PBEsol": 22}}, "VASP's_error_in_b_in_HSE06_percent": 3}}, "⁹¹Zr": {"I": "5/2", "γ/2π_MHz/T": -3.975, "Q_barn": -0.176, "natural_abundance_percent": 11.22, "tests_on_radicals": {"with pure d spin": {"all_electron_a_in_HSE06_MHz": 241, "VASP's_error_percent": {"HSE06": 16, "r²SCAN": 58}}, "with s-like spin": {"all_electron_a_in_HSE06_MHz": -255, "VASP's_error_percent": {"HSE06": -12, "r²SCAN": -9, "PBEsol": -10}}, "VASP's_error_in_b_in_HSE06_percent": 0}}, "¹⁷O": {"I": "5/2", "γ/2π_MHz/T": -5.774, "Q_barn": -0.0256, "natural_abundance_percent": 0.038, "tests_on_radicals": {"with s-like spin": {"all_electron_a_in_HSE06_MHz": -275, "VASP's_error_percent": {"HSE06": 3, "r²SCAN": 15, "PBEsol": 6}}, "with pure p spin": {"all_electron_a_in_HSE06_MHz": -58.8, "VASP's_error_percent": {"HSE06": 5, "r²SCAN": 69, "PBEsol": 19}}, "VASP's_error_in_b_in_HSE06_percent": 2}}, "¹⁷⁷Hf": {"I": "7/2", "γ/2π_MHz/T": 1.728, "Q_barn": 3.37, "natural_abundance_percent": 18.6, "tests_on_radicals": {"with pure d spin": "none", "with s-like spin": {"all_electron_a_in_HSE06_MHz": 511, "VASP's_error_percent": {"HSE06": 10, "r²SCAN": 10, "PBEsol": 12}}, "VASP's_error_in_b_in_HSE06_percent": -7}}}, "about_the_shells": "No symmetry was imposed on the runs. The approximate point group has those of the crystal's operations that keep the nearby atoms within 0.07 Å (0.2 Å in a flexible network, if its bonds match), and the main spins and their couplings within 15%, in HSE06 or on a mesh if one was run. Spins and tensors are averaged over it, since the supercell and its k-point often have less symmetry than the defect. Where they split like nuclei by more than that, the group found is too low. A shell is the nuclei of one element that lie about as far from the defect's middle and whose principal values match within about 5% of the largest, by symmetry or by chance. Its values are their mean, and its place, neighbours and axis are those of one of them. Only the defect's own atoms, those with the most spin and the most strongly coupled are given, and none that lies nearly as close to the defect's image in the next cell. The values are for one frozen structure, whose spin can be gathered on fewer atoms than ESR finds. A real centre that hops or tunnels between like distortions shows their average, and one on another of the host's sites may differ.", "approximate_point_group": "C1", "shells": [{"nucleus": "¹⁴N", "count": 1, "role": "the defect's own and the one with the most spin in HSE06", "place_Å": "0.24 -0.13 1.34", "neighbours": "1 O at 1.38 Å, 2 Hf at 2.18 to 2.21 Å and 1 Zr at 2.73 Å", "spin_on_each_atom": {"HSE06": 0.698, "DD-PBE0": 0.691, "r²SCAN": 0.681, "PBEsol": 0.619}, "spin_in_its_sphere_in_HSE06": {"s": 0.017, "p": 0.479}, "isotropic_a_MHz": {"HSE06": 24.0, "DD-PBE0": 22.6, "r²SCAN": 45.3, "PBEsol": 15.3}, "core's_part_of_a_in_HSE06_MHz": -37.4, "axial_b_MHz": {"HSE06": 37.4, "DD-PBE0": 37.1, "r²SCAN": 37.5, "PBEsol": 32.6}, "principal_values_in_HSE06_MHz": [98.8, -14.8, -12.0], "axis_of_b_in_HSE06": "0.44 -0.52 0.73", "quadrupole_coupling_eQVzz/h_MHz": {"HSE06": -6.24, "DD-PBE0": -6.21, "r²SCAN": -6.19, "PBEsol": -5.67}, "η_in_HSE06": 0.64}, {"nucleus": "⁹¹Zr", "count": 1, "role": "the defect's own", "place_Å": "-0.24 0.13 -1.34", "from_the_nearest_atom_with_the_most_spin_Å": 2.73, "neighbours": "7 O at 2.05 to 2.32 Å and 1 N at 2.73 Å", "spin_on_each_atom": {"HSE06": 0.004, "DD-PBE0": 0.004, "r²SCAN": 0.005, "PBEsol": 0.01}, "spin_in_its_sphere_in_HSE06": {"s": -0.001, "d": 0.001, "f": 0.001}, "isotropic_a_MHz": {"HSE06": 6.63, "DD-PBE0": 6.24, "r²SCAN": 5.92, "PBEsol": 2.96}, "axial_b_MHz": {"HSE06": -0.69, "DD-PBE0": -0.7, "r²SCAN": -0.65, "PBEsol": -0.75}, "principal_values_in_HSE06_MHz": [7.89, 6.76, 5.24], "quadrupole_coupling_eQVzz/h_MHz": {"HSE06": -40.7, "DD-PBE0": -40.7, "r²SCAN": -40.3, "PBEsol": -40.4}, "η_in_HSE06": 0.55}, {"nucleus": "¹⁷O", "count": 1, "place_Å": "0.80 -0.99 0.41", "from_the_nearest_atom_with_the_most_spin_Å": 1.38, "neighbours": "1 N at 1.38 Å, 2 Hf at 2.16 to 2.22 Å and 1 Zr at 2.32 Å", "spin_on_each_atom": {"HSE06": 0.195, "DD-PBE0": 0.196, "r²SCAN": 0.195, "PBEsol": 0.205}, "spin_in_its_sphere_in_HSE06": {"s": 0.003, "p": 0.16}, "isotropic_a_MHz": {"HSE06": -21.0, "DD-PBE0": -19.4, "r²SCAN": -32.4, "PBEsol": -9.5}, "core's_part_of_a_in_HSE06_MHz": 29.5, "axial_b_MHz": {"HSE06": -36.9, "DD-PBE0": -37.0, "r²SCAN": -35.8, "PBEsol": -36.6}, "principal_values_in_HSE06_MHz": [-94.8, 17.9, 14.0], "axis_of_b_in_HSE06": "0.45 -0.54 0.72", "quadrupole_coupling_eQVzz/h_MHz": {"HSE06": -9.62, "DD-PBE0": -9.58, "r²SCAN": -9.69, "PBEsol": -8.84}, "η_in_HSE06": 0.29}, {"nucleus": "¹⁷O", "count": 1, "place_Å": "0.01 -1.54 3.40", "from_the_nearest_atom_with_the_most_spin_Å": 2.51, "neighbours": "3 Hf at 2.04 to 2.15 Å", "spin_on_each_atom": {"HSE06": 0.049, "DD-PBE0": 0.05, "r²SCAN": 0.055, "PBEsol": 0.064}, "spin_in_its_sphere_in_HSE06": {"s": 0.002, "p": 0.042}, "isotropic_a_MHz": {"HSE06": -14.7, "DD-PBE0": -14.3, "r²SCAN": -17.1, "PBEsol": -11.4}, "core's_part_of_a_in_HSE06_MHz": 7.1, "axial_b_MHz": {"HSE06": -8.73, "DD-PBE0": -8.85, "r²SCAN": -9.64, "PBEsol": -10.4}, "principal_values_in_HSE06_MHz": [-32.2, -6.1, -5.87], "axis_of_b_in_HSE06": "-0.27 -0.59 0.76", "quadrupole_coupling_eQVzz/h_MHz": {"HSE06": 0.91, "DD-PBE0": 0.86, "r²SCAN": 0.67, "PBEsol": 0.51}, "η_in_HSE06": 0.89}, {"nucleus": "¹⁷O", "count": 1, "place_Å": "-1.29 1.69 -0.06", "from_the_nearest_atom_with_the_most_spin_Å": 2.76, "neighbours": "3 Hf at 2.15 to 2.24 Å and 1 Zr at 2.27 Å", "spin_on_each_atom": {"HSE06": 0.03, "DD-PBE0": 0.03, "r²SCAN": 0.032, "PBEsol": 0.037}, "spin_in_its_sphere_in_HSE06": {"s": 0.002, "p": 0.023}, "isotropic_a_MHz": {"HSE06": -14.4, "DD-PBE0": -14.2, "r²SCAN": -16.4, "PBEsol": -13.5}, "core's_part_of_a_in_HSE06_MHz": 3.79, "axial_b_MHz": {"HSE06": -4.94, "DD-PBE0": -5.01, "r²SCAN": -5.46, "PBEsol": -5.69}, "principal_values_in_HSE06_MHz": [-24.3, -9.47, -9.42], "axis_of_b_in_HSE06": "-0.59 0.70 -0.40", "quadrupole_coupling_eQVzz/h_MHz": {"HSE06": -0.68, "DD-PBE0": -0.68, "r²SCAN": -0.67, "PBEsol": -0.69}, "η_in_HSE06": 0.42}, {"nucleus": "¹⁷⁷Hf", "count": 1, "place_Å": "-0.72 -2.12 1.46", "from_the_nearest_atom_with_the_most_spin_Å": 2.21, "neighbours": "7 O at 2.07 to 2.29 Å and 1 N at 2.21 Å", "spin_on_each_atom": {"HSE06": -0.008, "DD-PBE0": -0.008, "r²SCAN": -0.009, "PBEsol": -0.006}, "spin_in_its_sphere_in_HSE06": {"d": -0.008}, "isotropic_a_MHz": {"HSE06": -11.9, "DD-PBE0": -11.7, "r²SCAN": -12.7, "PBEsol": -10.4}, "axial_b_MHz": {"HSE06": -0.2, "DD-PBE0": -0.2, "r²SCAN": -0.24, "PBEsol": -0.2}, "principal_values_in_HSE06_MHz": [-12.3, -11.9, -11.5]}, {"nucleus": "¹⁷⁷Hf", "count": 1, "place_Å": "2.27 0.58 0.95", "from_the_nearest_atom_with_the_most_spin_Å": 2.18, "neighbours": "7 O at 2.09 to 2.29 Å and 1 N at 2.18 Å", "spin_on_each_atom": {"HSE06": -0.003, "DD-PBE0": -0.002, "r²SCAN": -0.003, "PBEsol": 0.001}, "spin_in_its_sphere_in_HSE06": {"d": -0.005}, "isotropic_a_MHz": {"HSE06": -10.1, "DD-PBE0": -9.94, "r²SCAN": -11.3, "PBEsol": -8.51}, "axial_b_MHz": {"HSE06": 0.73, "DD-PBE0": 0.74, "r²SCAN": 0.73, "PBEsol": 0.83}, "principal_values_in_HSE06_MHz": [-11.2, -10.6, -8.68], "axis_of_b_in_HSE06": "-0.13 -0.12 0.98"}, {"nucleus": "¹⁷O", "count": 1, "place_Å": "0.99 -1.34 -2.05", "from_the_nearest_atom_with_the_most_spin_Å": 3.67, "neighbours": "1 Zr at 2.05 Å and 2 Hf at 2.06 to 2.10 Å", "spin_on_each_atom": {"HSE06": 0.008, "DD-PBE0": 0.009, "r²SCAN": 0.01, "PBEsol": 0.013}, "spin_in_its_sphere_in_HSE06": {"p": 0.007}, "isotropic_a_MHz": {"HSE06": -2.45, "DD-PBE0": -2.43, "r²SCAN": -3.01, "PBEsol": -2.25}, "core's_part_of_a_in_HSE06_MHz": 1.11, "axial_b_MHz": {"HSE06": -1.59, "DD-PBE0": -1.62, "r²SCAN": -1.78, "PBEsol": -2.12}, "principal_values_in_HSE06_MHz": [-5.63, -0.92, -0.81], "axis_of_b_in_HSE06": "-0.18 0.00 0.98", "quadrupole_coupling_eQVzz/h_MHz": {"HSE06": -0.95, "DD-PBE0": -0.92, "r²SCAN": -0.79, "PBEsol": -0.7}, "η_in_HSE06": 0.61}], "agreement_between_methods": {"about": "Each is against HSE06. The overlap is 1 − Σ|s − s′|/Σ(|s| + |s′|) over all atoms, and is 1 where their spins are the same. The counts and the mean are over the shells above that have a principal value of 5 MHz or more in HSE06, and the mean is of the changes' sizes, in the principal value whose axis lies nearest to that of HSE06's largest. DD-PBE0 has nearly HSE06's share of exact exchange in this host, so their agreement is little test.", "DD-PBE0": {"overlap_of_the_atoms'_spins": 0.99, "shells_with_the_same_sign_of_a": "8 of 8", "same_strongest_shell": true, "mean_change_in_the_largest_principal_value_percent": 2}, "r²SCAN": {"overlap_of_the_atoms'_spins": 0.98, "shells_with_the_same_sign_of_a": "8 of 8", "same_strongest_shell": true, "mean_change_in_the_largest_principal_value_percent": 13}, "PBEsol": {"overlap_of_the_atoms'_spins": 0.92, "shells_with_the_same_sign_of_a": "8 of 8", "same_strongest_shell": false, "mean_change_in_the_largest_principal_value_percent": 15}}, "host_crystal": {"space_group": "P2_1/c", "primitive_cell_Å": ["5.1136 0.0000 -0.0068", "0.0000 5.1816 0.0000", "-0.8647 0.0000 5.2237"], "supercell_matrix": [[-1, 2, -1], [1, 2, 1], [2, -1, -1]], "nearest_image_Å": 12.4}, "run_times": ["a rough start in PBEsol or PBEsol+U, an HSE06 relaxation, and the couplings in HSE06 and then in the three other methods, in VASP (145 atoms): 13,745 s on 16 vCPUs (Intel Xeon)."]}